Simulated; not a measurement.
{"material": "amorphous In₄₅Sn₂₉Ga₂₆ oxide", "family": "amorphous oxide semiconductors", "design": {"base": "In", "second": "Sn", "second_percent": 29, "third": "Ga", "third_percent": 26, "fourth": null, "fourth_percent": 0}, "nominal_atomic_percent": {"Ga": 9.83, "In": 17.01, "O": 62.19, "Sn": 10.96}, "method": "One cell of this glass, which learned potentials quenched from the melt and DFT then relaxed. One cell's values scatter about the glass's. Springs kept the hot anions from pairing. So fast a quench leaves more disorder than a real glass has, and the composition may really crystallise or unmix. VASP then calculated the cells in r²SCAN+rVV10 at one k-point, without spin. A cell counts as relaxed if no force is over 0.15 eV/Å. A learned potential proposes how the ions follow a strain or a field, and directions in which it slides are pinned. That can leave one cell's modulus a fifth too high. The moduli are Voigt's averages, an upper bound. Neighbours are counted within 1.32 times the cation's usual distance to its three nearest anions, and their means are over the cations. The mean bond length averages each kind of bond's median. The formation energy is from the elements' crystals and molecules, whose runs had their own cutoff and k-meshes, with no correction. The electrons' responses are plain r²SCAN's. The spectrum is of independent electrons on a finer mesh, with the empty bands raised by HSE06's shift. Tauc's line is fitted where α is 30,000 to 200,000 per cm, and no gap is given where it ends well below the cells' lowest transitions. The index is at 633 nm, from ε∞ in a finite field, with that spectrum's dispersion.", "check_against_measurements": {"summary": "Against measurements on dense films and bulk glasses of oxides and oxynitrides, this method's mean error, and its root-mean-square error in a change, were: density 1% low and 5% (45 cases); Young's modulus 18% low and 21% (29 cases); index 1% high and 3% (34 cases); dielectric constant κ 3% low and 37% (76 cases); Tauc gap 13% low and 23% (31 cases, and 1 with no value). Over amorphous materials of all sorts, they were 1% high and 2% for 50 bond lengths, and 1% high and 13% for 53 coordination numbers. No formation energy or thermal conductivity was compared.", "properties": {"density": {"bar": "met", "least_change_taken_as_resolved": "12%"}, "Young's modulus": {"bar": "missed, with an error in a change of 21% (23% among films), against a bar of 11% and 64% for predicting no change", "least_change_taken_as_resolved": "26%"}, "refractive index": {"bar": "missed, with an error in a change of 4.1% among films, against a bar of 3.5% and 19% for predicting no change", "least_change_taken_as_resolved": "7%"}, "dielectric constant κ": {"bar": "missed, with an error in a change of 37% (45% among films), against a bar of 15% and 90% for predicting no change", "least_change_taken_as_resolved": "57%"}, "mean bond length": {"bar": "missed, with an error in a change of 2.7% among films, against a bar of 2% and 22% for predicting no change", "least_change_taken_as_resolved": "4%"}, "mean coordination number": {"bar": "missed, with an error in a change of 13% (15% among films), against a bar of 10% and 69% for predicting no change", "least_change_taken_as_resolved": "17%"}}}, "atoms_in_the_cell": {"Ga": 10, "In": 18, "O": 64, "Sn": 11}, "density_g_per_cm3": 6.572, "youngs_modulus_gpa": 118.027, "mean_coordination": 5.462, "mean_bond_length_angstrom": 2.071, "formation_energy_ev_per_atom": -1.826, "bulk_modulus_gpa": 116.782, "shear_modulus_gpa": 44.319, "failures": [], "structure_from_the_learned_potential": {"cubic_cell_side_angstrom": 10.89, "positions_angstrom": {"Ga": [[7.473, 1.456, 3.413], [7.413, 6.272, 1.271], [9.877, 4.898, 0.669], [6.732, 1.687, 8.557], [4.367, 5.982, 2.136], [1.79, 1.801, 0.702], [8.342, 7.608, 5.077], [9.115, 4.824, 3.554], [4.585, 4.317, 7.645], [4.771, 6.007, 10.127]], "In": [[5.332, 1.764, 5.69], [1.386, 4.658, 6.544], [1.405, 4.509, 2.856], [1.674, 4.141, 9.85], [5.195, 0.58, 1.174], [4.16, 7.466, 5.24], [6.961, 9.279, 10.243], [0.662, 10.23, 9.973], [2.528, 9.969, 2.927], [9.379, 3.814, 8.663], [3.004, 7.058, 7.917], [9.29, 8.673, 1.452], [10.348, 7.144, 8.809], [6.441, 4.627, 4.615], [5.941, 9.618, 6.791], [7.112, 6.727, 7.765], [9.03, 10.013, 7.879], [1.252, 9.568, 6.541]], "O": [[2.475, 8.13, 3.955], [0.293, 0.739, 0.782], [7.358, 2.089, 10.252], [9.837, 0.137, 6.194], [1.006, 6.513, 7.519], [5.288, 7.738, 7.336], [8.968, 5.742, 8.077], [2.34, 2.145, 9.829], [8.26, 8.16, 9.128], [3.342, 6.458, 0.714], [5.676, 5.39, 0.825], [2.934, 2.936, 6.809], [4.681, 0.365, 7.084], [9.331, 1.085, 3.748], [3.393, 5.115, 9.107], [7.082, 10.73, 8.323], [8.037, 4.877, 0.02], [5.257, 7.011, 3.358], [5.024, 2.495, 8.585], [5.666, 3.713, 6.266], [7.041, 8.122, 1.334], [10.628, 8.562, 5.413], [5.209, 7.846, 10.118], [7.054, 6.358, 5.566], [0.044, 9.127, 8.191], [7.388, 4.997, 2.701], [2.087, 9.222, 0.969], [3.017, 8.646, 6.609], [7.946, 8.676, 6.543], [4.477, 9.473, 1.87], [9.232, 6.598, 1.384], [7.273, 1.091, 5.315], [2.721, 10.519, 9.486], [10.708, 8.385, 10.728], [1.917, 3.608, 1.017], [8.239, 2.461, 7.59], [8.203, 8.931, 3.704], [5.873, 5.3, 8.746], [3.613, 5.655, 6.44], [1.937, 2.693, 3.627], [2.387, 7.9, 9.688], [3.733, 4.616, 3.148], [0.349, 5.743, 10.466], [5.33, 9.236, 4.814], [5.27, 10.514, 10.298], [5.029, 2.65, 1.141], [1.199, 5.518, 4.685], [10.263, 4.167, 2.334], [8.394, 10.374, 0.602], [0.988, 6.488, 2.234], [0.491, 3.814, 8.207], [8.404, 3.648, 4.774], [3.726, 1.195, 4.498], [3.107, 0.978, 1.799], [1.775, 0.608, 7.091], [10.028, 3.2, 10.581], [1.203, 10.8, 4.473], [10.816, 9.047, 2.822], [0.121, 2.795, 5.692], [8.062, 2.255, 1.778], [5.853, 2.715, 3.677], [9.863, 0.487, 9.336], [6.471, 0.082, 2.691], [9.571, 6.47, 4.26]], "Sn": [[6.146, 8.967, 3.028], [0.592, 7.327, 4.029], [3.886, 2.611, 2.978], [3.3, 1.27, 8.295], [9.231, 1.335, 0.192], [6.811, 3.499, 0.802], [9.125, 2.015, 5.752], [10.024, 10.207, 4.296], [1.826, 1.701, 5.387], [1.437, 7.292, 0.506], [3.746, 9.145, 10.628]]}}, "structure_relaxed_by_dft": {"cubic_cell_side_angstrom": 10.877, "positions_angstrom": {"Ga": [[7.463, 1.454, 3.413], [7.403, 6.268, 1.262], [9.871, 4.897, 0.67], [6.713, 1.685, 8.548], [4.359, 5.977, 2.139], [1.777, 1.797, 0.711], [8.343, 7.604, 5.078], [9.106, 4.814, 3.546], [4.583, 4.307, 7.638], [4.768, 5.998, 10.117]], "In": [[5.32, 1.758, 5.677], [1.392, 4.658, 6.543], [1.406, 4.503, 2.858], [1.671, 4.135, 9.843], [5.197, 0.588, 1.165], [4.156, 7.456, 5.229], [6.948, 9.268, 10.218], [0.663, 10.221, 9.957], [2.535, 9.965, 2.93], [9.359, 3.81, 8.659], [3.012, 7.055, 7.914], [9.279, 8.667, 1.445], [10.336, 7.135, 8.796], [6.422, 4.628, 4.609], [5.929, 9.609, 6.778], [7.105, 6.714, 7.751], [9.02, 10.007, 7.875], [1.25, 9.552, 6.533]], "O": [[2.478, 8.12, 3.949], [0.279, 0.728, 0.797], [7.351, 2.097, 10.241], [9.824, 0.137, 6.186], [1.009, 6.514, 7.515], [5.28, 7.723, 7.322], [8.961, 5.733, 8.045], [2.316, 2.135, 9.817], [8.256, 8.136, 9.121], [3.334, 6.461, 0.715], [5.662, 5.38, 0.826], [2.938, 2.927, 6.805], [4.68, 0.369, 7.088], [9.331, 1.09, 3.736], [3.387, 5.112, 9.096], [7.068, 10.714, 8.32], [8.029, 4.875, 0.001], [5.272, 7.0, 3.361], [5.004, 2.495, 8.595], [5.672, 3.7, 6.261], [7.029, 8.119, 1.321], [10.602, 8.547, 5.41], [5.2, 7.842, 10.094], [7.049, 6.351, 5.558], [0.043, 9.121, 8.18], [7.373, 4.98, 2.69], [2.083, 9.219, 0.977], [3.019, 8.642, 6.598], [7.933, 8.682, 6.537], [4.478, 9.454, 1.862], [9.226, 6.589, 1.404], [7.264, 1.071, 5.315], [2.724, 10.501, 9.468], [10.691, 8.379, 10.716], [1.943, 3.608, 1.027], [8.219, 2.459, 7.576], [8.19, 8.925, 3.694], [5.878, 5.286, 8.74], [3.609, 5.64, 6.428], [1.934, 2.684, 3.621], [2.38, 7.897, 9.68], [3.736, 4.611, 3.167], [0.351, 5.739, 10.454], [5.312, 9.24, 4.802], [5.257, 10.511, 10.279], [5.016, 2.658, 1.137], [1.2, 5.516, 4.686], [10.261, 4.143, 2.331], [8.38, 10.368, 0.591], [0.986, 6.48, 2.232], [0.485, 3.814, 8.197], [8.385, 3.635, 4.768], [3.717, 1.174, 4.486], [3.107, 0.97, 1.795], [1.771, 0.606, 7.087], [10.033, 3.191, 10.574], [1.196, 10.786, 4.466], [10.811, 9.037, 2.817], [0.12, 2.794, 5.684], [8.058, 2.26, 1.779], [5.845, 2.706, 3.668], [9.852, 0.503, 9.319], [6.47, 0.075, 2.678], [9.565, 6.462, 4.248]], "Sn": [[6.143, 8.959, 3.024], [0.594, 7.32, 4.024], [3.877, 2.606, 2.968], [3.291, 1.267, 8.291], [9.221, 1.334, 0.195], [6.806, 3.499, 0.806], [9.115, 2.013, 5.75], [10.012, 10.198, 4.286], [1.82, 1.697, 5.383], [1.43, 7.292, 0.508], [3.743, 9.137, 10.625]]}}, "run_times": ["melt and quench on the learned potential PET-MAD-S 1.6 (with VASP's single points, to correct its pressure), 6 runs (98 to 103 atoms): 2,263 to 6,016 s each on 16 vCPUs (AMD EPYC, Intel Xeon).", "r²SCAN+rVV10 relaxation in VASP, 6 runs (98 to 103 atoms): 1,920 to 11,494 s each on 16 vCPUs (AMD EPYC, Intel Xeon).", "r²SCAN response to a field in VASP, 4 runs (98 to 103 atoms): 2,091 to 6,445 s each on 16 vCPUs (AMD EPYC, Intel Xeon).", "r²SCAN+rVV10 force constants in VASP, 4 runs (98 to 103 atoms): 822 to 2,082 s each on 16 vCPUs (AMD EPYC, Intel Xeon).", "r²SCAN+rVV10 elastic constants in VASP, 6 runs (98 to 103 atoms): 1,583 to 3,831 s each on 16 vCPUs (AMD EPYC, Intel Xeon).", "HSE06 levels in VASP, 4 runs (98 to 103 atoms): 197 to 491 s each on 16 vCPUs (AMD EPYC, Intel Xeon).", "r²SCAN optical spectrum in VASP, 4 runs (98 to 103 atoms): 1,381 to 1,757 s each on 16 vCPUs (AMD EPYC, Intel Xeon)."]}